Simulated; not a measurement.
{"formula": "BaMnP2O7", "space_group": "P-1", "property": "lattice thermal conductivity", "of": {"temperature_K": 300}, "method": {"name": "harmonic phonons by finite displacements in r²SCAN+U", "program": "Our DFT code for the forces and phonopy 4.13 for the interpolation, with our own scripts for the force constants and sums", "known_error": "In our tests of r²SCAN, 11 of 136 crystals with a measured structure had an imaginary mode, and in 7 crystals whose lowest mode was at 20i to 73i cm⁻¹, VASP's lay within 9 cm⁻¹ of it."}, "notes": ["Wavevectors q are in the reciprocal axes of the conventional cell.", "The remaining notes are on the crystal's structure and ground state.", "In our tests on oxides of divalent Mn or Ni, the gap in r²SCAN with a U was mostly too narrow, by up to 1.8 eV.", "r²SCAN+U can choose the wrong magnetic order, or give one to a crystal that really has none."], "values": {"conductivity_W_per_m_K": null}, "structure": {"cell": {"a": 5.475, "b": 7.21, "c": 7.609, "alpha": 102.42, "beta": 90.58, "gamma": 93.63}, "sites": [["Ba", "2i", 0.2224, 0.2712, 0.4342], ["Mn", "2i", 0.2057, 0.1224, 0.8971], ["P", "2i", 0.2856, 0.6766, 0.9025], ["P", "2i", 0.2871, 0.7681, 0.2929], ["O", "2i", 0.0656, 0.8899, 0.3059], ["O", "2i", 0.0944, 0.8268, 0.9013], ["O", "2i", 0.2274, 0.4945, 0.7692], ["O", "2i", 0.2667, 0.6245, 0.0988], ["O", "2i", 0.2797, 0.6483, 0.4333], ["O", "2i", 0.4577, 0.2304, 0.1074], ["O", "2i", 0.4742, 0.1089, 0.698]], "relaxed_in": "r²SCAN+U (U = 1.7 eV on Mn)", "starting_structure": "a calculated one from the Materials Project"}, "ground_state": {"method": "r²SCAN+U", "program": "our DFT code", "energy_above_hull_meV_per_atom": 0, "magnetic_order": "antiferromagnetic"}, "notes_on_the_results": {"notes": ["No conductivity was calculated, since the Boltzmann equation needs every phonon to be real.", "There are imaginary modes at 2 of the 8 wavevectors that were calculated. The lowest calculated mode is 17i cm⁻¹ at q = (1/2, 1/2, 0). It has 35% of its kinetic energy on O, 34% on Mn, 17% on Ba and 13% on P. O moves furthest. So the crystal would probably distort at 0 K, unless zero-point motion prevents it. Heat can make such a structure stable, which harmonic phonons can't show. The interpolation between the waves goes down to 37i cm⁻¹, which may be its own error."]}, "run_times": {"this_property": ["Our DFT code, r²SCAN+U single point, 298 runs (spin-polarised): from 22 s (44 atoms, 24 k-points) to 86 s (88 atoms, 12 k-points) on 16 vCPUs (AMD EPYC), summing to 3.9 h.", "Our DFT code, PBEsol+U single point, 2 runs (44 atoms, spin-polarised): 15 s (3×3×3 k-mesh) and 39 s (64 k-points) on 16 vCPUs (AMD EPYC).", "Our DFT code, PBEsol+U relaxation (44 atoms, 3×3×3 k-mesh, spin-polarised, 7 steps): 49 s on 16 vCPUs (AMD EPYC).", "Our DFT code, PBEsol+U single point with band energies, 2 runs (44 atoms, 64 k-points, spin-polarised): 65 s (bands at 22 k-points) and 1.8 min (bands at 106 k-points) on 16 vCPUs (AMD EPYC).", "Our DFT code, PBEsol+U DFPT permittivity and Born charges with their ground state (44 atoms, 3×3×3 k-mesh, spin-polarised): 10 min on 16 vCPUs (AMD EPYC).", "phonopy, phonon spectrum and thermal properties from given force constants (22 atoms): 11 s on 4 vCPUs (AMD EPYC).", "phonopy, phonon density of states from given force constants (22 atoms): 5 s on 4 vCPUs (AMD EPYC).", "Together these used 67 vCPU-hours."]}}